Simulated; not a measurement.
{"material": "amorphous SiO₂/largely crystalline HfO₂ with an oxide layer of Mo", "family": "dipole layers between amorphous silica and largely crystalline hafnia", "design": {"dopant": "Mo", "codopant": null, "share": 50}, "added_cations_1e14_per_cm2": {"Mo": 7.26}, "method": "Learned potentials made this structure. NEP89 quenched the two films, and PET-MAD relaxed them, and then, with every mass set to 25 u, melted the middle of the stack at 5000 K, held it at 3200 K for 4.5 ps, cooled it to 1400 K in 9 ps and then to 100 K, and relaxed it. r²SCAN at 500 eV (PAW, Γ point, dipole correction) then relaxed it for up to 12 steps, towards 0.12 eV/Å. Atoms tagged 0 stayed where the potentials put them, and those tagged 2 moved as one body. The undoped stacks' and crystalline oxides' values were calculated beforehand in the DFT code, with the same PAW files. A threshold shift is the vacuum step of a blank, which is the same stack with a layer of HfO₂, less this stack's.", "check_against_measurements": "This method missed its check: for six elements, differences between mean shifts were 0.32 V off, where 0.25 was allowed and predicting no change gives 0.44. That supports a large change's direction, and not its size. The other quantities are unchecked. No measured shift was compared for Mo.", "limits": "There is no silicon channel, gate metal or fixed charge, and the layer was put at the interface by hand. The potentials have no explicit long-range electrostatics. PET-MAD's energies favour large dipoles more than r²SCAN's do, so it probably exaggerates differences between layers. The slab's free faces can set its gap. The melt's height is fixed by an assumed volume for each oxide, which the added thickness mostly repeats.", "note": "This is one small glass. Its step scatters from glass to glass by 0.6 to 1.2 V, depending on the layer, so only the mean of many is a prediction. A state's shares are as the DFT code divides it among the atoms, and another division would give other shares.", "zero_of_the_shifts": "The blank only adds HfO₂ to HfO₂, which should shift nothing, yet its vacuum step lies 0.26 ± 0.05 V from that of the stack with no layer, for an unknown cause. So the zero of these shifts is unsure by about that much, and those from the blank were mostly more negative than the measured ones. This layer's mean shift is negative from the blank and positive from the stack with no layer, so the calculation doesn't show which way it moves a threshold.", "threshold_shift_of_all_cells_V": {"mean": -0.252, "standard_error": 0.083, "cells": 124, "mean_from_the_stack_with_no_layer": 0.008}, "r2SCAN": {"vacuum_step_hafnia_less_silica_eV": -1.283, "slab_gap_eV": 2.338, "highest_filled_state_shares": {"O": 0.95, "Si": 0.0, "Hf": 0.05, "Mo": 0.0}, "lowest_empty_state_shares": {"O": 0.36, "Si": 0.0, "Hf": 0.04, "Mo": 0.6}, "threshold_shift_V": -0.112, "largest_force_left_eV_per_angstrom": 0.394, "dopants": {"Mo": {"effective_coordination_number": 3.98, "oxygen_bond_angstrom": 1.789, "share_of_its_oxygens_on_Si": 0.09, "share_of_its_oxygens_on_Hf": 0.5}}, "Si_O_Si_bridges": 46, "oxygens_on_one_Si": 4, "O_O_bonds": 0}, "structure_from_the_learned_potentials": {"cell_angstrom": [10.5, 10.5, 31.0], "elements": "O O Si O Si O O O O O Si Si O O O O O O O Si O O Si O O O O O Si O O O O Si O Si O Si O O Si O O O Si O O O Si O Si Si Si Si Si O O O O O O O O O Si Si Si Si O Si O Si O O O Hf O O O O O O O Hf Hf O O O O O Hf Hf O O O O O O Hf Hf O O Hf O Hf O O Hf Hf O Hf Hf O O Hf O Hf O O Hf O O O O O O Hf O Hf O O Hf O O O Hf O Hf Hf O O Hf Hf O Mo O O O O Mo O O O Mo O O Mo Mo O Mo O O O O O O O Mo Mo O O O O O O O", "tags": "11101100100001111100010011001010101110101001101101000000001100000111111121221212111222211121221111211111122112211222122221212222112211121122211211111111111111111111111111111111", "positions_angstrom": [[1.893, 3.667, 12.046], [10.22, 4.712, 9.561], [2.305, 0.441, 9.494], [2.556, 7.418, 8.746], [2.325, 2.147, 11.87], [7.922, 1.069, 12.967], [2.048, 0.667, 7.92], [3.734, 3.728, 5.986], [1.606, 9.539, 9.892], [0.396, 8.59, 7.702], [4.088, 7.032, 8.396], [5.14, 9.681, 6.867], [4.251, 5.845, 7.309], [8.999, 4.113, 16.763], [5.185, 10.442, 12.002], [7.719, 3.745, 12.457], [0.044, 7.393, 9.846], [0.771, 5.878, 11.708], [7.866, 5.01, 7.597], [4.957, 4.532, 6.67], [5.914, 10.472, 8.069], [8.177, 0.009, 9.426], [1.022, 4.642, 8.56], [4.654, 8.32, 7.606], [6.268, 1.637, 10.347], [6.233, 8.859, 10.109], [7.579, 8.41, 7.898], [7.849, 2.363, 8.336], [8.595, 2.394, 12.358], [9.134, 9.117, 5.825], [9.962, 2.691, 13.167], [1.551, 3.405, 7.648], [7.121, 4.271, 9.952], [1.189, 8.236, 9.05], [7.294, 8.986, 12.428], [10.113, 6.018, 10.582], [4.826, 7.891, 12.046], [7.139, 3.821, 8.416], [3.439, 5.735, 11.829], [9.204, 5.132, 5.454], [2.099, 5.059, 11.295], [6.347, 9.361, 5.792], [3.873, 10.435, 6.194], [2.219, 4.891, 9.655], [5.884, 9.031, 11.677], [7.524, 7.031, 5.711], [6.089, 5.659, 11.882], [1.684, 1.56, 10.487], [2.306, 0.413, 6.336], [3.905, 0.448, 9.756], [7.704, 5.474, 6.048], [7.001, 9.549, 8.892], [0.225, 5.644, 5.842], [2.143, 3.384, 6.106], [7.676, 8.526, 6.272], [5.615, 3.677, 7.887], [6.231, 4.824, 5.642], [2.024, 1.841, 5.602], [4.838, 6.556, 9.733], [8.876, 2.102, 10.791], [0.423, 7.21, 5.386], [0.58, 5.734, 7.435], [1.295, 9.807, 5.67], [1.266, 4.502, 5.277], [0.193, 8.676, 6.11], [4.792, 6.438, 11.355], [7.417, 4.926, 11.388], [7.792, 1.544, 9.739], [8.642, 5.99, 11.231], [7.903, 10.037, 13.484], [3.95, 2.164, 11.703], [4.857, 1.085, 10.917], [9.278, 6.879, 23.888], [9.108, 6.667, 14.768], [7.528, 9.632, 25.662], [5.781, 8.343, 25.282], [7.147, 2.964, 18.765], [2.283, 4.359, 23.699], [5.661, 0.135, 20.034], [4.032, 1.949, 25.721], [8.84, 8.422, 19.754], [9.214, 0.44, 20.129], [0.671, 0.129, 18.032], [9.284, 3.101, 25.286], [0.53, 0.515, 24.188], [5.786, 4.351, 23.702], [0.534, 1.949, 25.715], [3.989, 0.22, 22.002], [0.583, 0.071, 22.128], [9.326, 5.736, 20.117], [9.279, 8.344, 25.281], [9.285, 9.523, 21.588], [4.026, 9.634, 25.656], [7.53, 7.192, 25.709], [4.09, 5.216, 21.966], [10.052, 3.276, 19.013], [2.472, 8.028, 19.766], [7.569, 5.523, 22.053], [7.53, 5.76, 24.182], [7.389, 1.364, 20.149], [7.438, 0.282, 21.997], [2.952, 9.249, 17.093], [5.752, 9.263, 21.609], [0.463, 8.222, 21.321], [2.21, 9.338, 21.626], [4.027, 7.194, 25.708], [4.03, 4.389, 25.654], [2.076, 4.241, 21.651], [6.465, 0.132, 16.53], [0.526, 9.635, 25.653], [4.028, 5.762, 24.182], [7.517, 6.862, 20.267], [7.829, 3.037, 21.321], [7.534, 1.947, 25.723], [4.031, 0.515, 24.194], [0.532, 4.39, 25.65], [9.322, 9.753, 18.357], [5.784, 9.602, 23.704], [2.281, 6.882, 23.884], [5.784, 3.098, 25.289], [2.283, 1.63, 23.9], [7.545, 8.231, 21.85], [5.78, 6.876, 23.892], [3.009, 2.526, 21.025], [2.278, 9.605, 23.698], [9.282, 4.354, 23.699], [2.283, 3.101, 25.284], [5.783, 1.626, 23.907], [4.117, 6.656, 20.268], [0.472, 3.109, 21.581], [9.281, 1.63, 23.902], [7.532, 0.513, 24.195], [0.558, 5.638, 22.045], [5.742, 7.934, 20.073], [9.4, 9.444, 13.745], [2.279, 8.346, 25.278], [6.091, 4.709, 16.879], [6.022, 4.212, 21.617], [0.529, 5.764, 24.177], [7.535, 4.388, 25.657], [9.274, 9.605, 23.702], [9.407, 4.252, 21.557], [0.615, 6.728, 19.933], [0.531, 7.194, 25.704], [1.915, 9.352, 18.395], [5.748, 8.983, 17.39], [1.9, 3.031, 17.725], [0.63, 5.558, 18.0], [5.864, 5.432, 20.105], [3.303, 2.106, 16.614], [7.676, 0.438, 18.138], [0.646, 3.513, 15.541], [2.265, 5.518, 20.1], [0.536, 2.055, 14.542], [2.632, 10.462, 19.866], [6.97, 2.157, 16.041], [7.303, 3.535, 17.098], [5.785, 7.169, 17.298], [0.458, 8.162, 18.359], [9.709, 8.204, 15.134], [3.788, 3.436, 15.731], [3.989, 1.841, 18.584], [1.759, 1.392, 13.189], [5.497, 2.411, 20.851], [3.945, 8.108, 21.821], [2.019, 1.289, 15.723], [8.816, 8.938, 16.593], [0.289, 3.908, 17.606], [4.067, 1.335, 20.271], [4.628, 0.9, 16.345], [4.294, 6.606, 18.175], [6.988, 10.004, 14.795], [9.952, 1.043, 15.341], [5.793, 6.927, 15.631], [0.871, 8.087, 15.42], [7.329, 6.747, 18.16]]}, "structure_after_r2SCAN": {"cell_angstrom": [10.5, 10.5, 31.0], "elements": "O O Si O Si O O O O O Si Si O O O O O O O Si O O Si O O O O O Si O O O O Si O Si O Si O O Si O O O Si O O O Si O Si Si Si Si Si O O O O O O O O O Si Si Si Si O Si O Si O O O Hf O O O O O O O Hf Hf O O O O O Hf Hf O O O O O O Hf Hf O O Hf O Hf O O Hf Hf O Hf Hf O O Hf O Hf O O Hf O O O O O O Hf O Hf O O Hf O O O Hf O Hf Hf O O Hf Hf O Mo O O O O Mo O O O Mo O O Mo Mo O Mo O O O O O O O Mo Mo O O O O O O O", "tags": "11101100100001111100010011001010101110101001101101000000001100000111111121221212111222211121221111211111122112211222122221212222112211121122211211111111111111111111111111111111", "positions_angstrom": [[1.948, 3.67, 12.074], [10.219, 4.703, 9.559], [2.327, 0.432, 9.49], [2.556, 7.418, 8.746], [2.446, 2.177, 11.828], [7.872, 1.136, 13.047], [2.048, 0.667, 7.92], [3.734, 3.728, 5.986], [1.61, 9.542, 9.892], [0.396, 8.59, 7.702], [4.088, 7.032, 8.396], [5.14, 9.681, 6.867], [4.251, 5.845, 7.309], [9.464, 4.483, 17.032], [5.159, 10.442, 12.006], [7.916, 3.779, 12.466], [0.065, 7.384, 9.854], [0.756, 5.842, 11.714], [7.866, 5.01, 7.597], [4.957, 4.532, 6.67], [5.914, 10.472, 8.069], [8.216, 0.004, 9.368], [1.022, 4.642, 8.56], [4.654, 8.32, 7.606], [6.333, 1.585, 10.346], [6.328, 8.892, 10.184], [7.579, 8.41, 7.898], [7.849, 2.363, 8.336], [8.705, 2.367, 12.424], [9.134, 9.117, 5.825], [10.075, 2.498, 13.306], [1.551, 3.405, 7.648], [7.153, 4.23, 9.966], [1.189, 8.236, 9.05], [7.264, 9.052, 12.621], [10.113, 6.014, 10.574], [4.907, 7.864, 12.079], [7.139, 3.821, 8.416], [3.444, 5.772, 11.813], [9.204, 5.132, 5.454], [2.109, 5.067, 11.302], [6.347, 9.361, 5.792], [3.873, 10.435, 6.194], [2.214, 4.883, 9.666], [5.924, 9.051, 11.746], [7.524, 7.031, 5.711], [6.095, 5.582, 11.878], [1.743, 1.57, 10.491], [2.306, 0.413, 6.336], [3.929, 0.417, 9.75], [7.704, 5.474, 6.048], [7.001, 9.549, 8.892], [0.225, 5.644, 5.842], [2.143, 3.384, 6.106], [7.676, 8.526, 6.272], [5.615, 3.677, 7.887], [6.231, 4.824, 5.642], [2.024, 1.841, 5.602], [4.861, 6.584, 9.736], [8.935, 2.037, 10.843], [0.423, 7.21, 5.386], [0.58, 5.734, 7.435], [1.295, 9.807, 5.67], [1.266, 4.502, 5.277], [0.193, 8.676, 6.11], [4.831, 6.43, 11.358], [7.462, 4.906, 11.39], [7.858, 1.53, 9.742], [8.63, 6.024, 11.191], [7.931, 10.121, 13.627], [4.052, 2.239, 11.6], [4.907, 1.07, 10.885], [9.595, 6.901, 24.386], [9.236, 7.147, 15.321], [7.846, 9.654, 26.16], [6.098, 8.365, 25.78], [8.098, 3.027, 19.27], [2.6, 4.381, 24.196], [5.892, 0.254, 20.511], [4.35, 1.971, 26.218], [9.218, 8.449, 20.215], [9.564, 0.491, 20.642], [0.995, 0.266, 18.478], [9.602, 3.122, 25.784], [0.847, 0.537, 24.686], [6.104, 4.373, 24.199], [0.851, 1.971, 26.213], [4.312, 0.288, 22.503], [0.903, 0.118, 22.625], [9.664, 5.802, 20.583], [9.596, 8.366, 25.778], [9.626, 9.551, 22.074], [4.343, 9.655, 26.154], [7.847, 7.214, 26.206], [4.402, 5.29, 22.444], [10.873, 3.035, 18.755], [2.801, 8.157, 20.137], [7.872, 5.601, 22.537], [7.847, 5.782, 24.68], [7.705, 1.448, 20.662], [7.732, 0.343, 22.471], [3.301, 9.476, 17.534], [6.035, 9.371, 22.084], [0.807, 8.276, 21.758], [2.543, 9.435, 22.104], [4.345, 7.216, 26.206], [4.347, 4.411, 26.152], [2.371, 4.344, 22.101], [6.979, 0.145, 16.936], [0.843, 9.656, 26.15], [4.346, 5.784, 24.68], [7.831, 6.939, 20.764], [8.134, 3.102, 21.899], [7.852, 1.969, 26.221], [4.348, 0.537, 24.692], [0.849, 4.412, 26.147], [9.639, 9.886, 18.88], [6.101, 9.624, 24.201], [2.598, 6.904, 24.382], [6.102, 3.119, 25.786], [2.6, 1.651, 24.398], [7.869, 8.309, 22.321], [6.097, 6.898, 24.39], [3.403, 2.645, 21.563], [2.595, 9.627, 24.196], [9.6, 4.376, 24.196], [2.6, 3.123, 25.782], [6.101, 1.648, 24.405], [4.43, 6.737, 20.741], [0.768, 3.262, 21.701], [9.598, 1.652, 24.4], [7.849, 0.534, 24.693], [0.844, 5.644, 22.622], [6.066, 8.045, 20.542], [9.471, 9.602, 13.818], [2.596, 8.368, 25.775], [6.507, 4.432, 17.492], [6.324, 4.271, 22.097], [0.847, 5.786, 24.674], [7.852, 4.41, 26.154], [9.592, 9.627, 24.2], [9.716, 4.361, 22.068], [0.893, 6.871, 20.228], [0.848, 7.216, 26.202], [2.258, 9.523, 18.836], [6.097, 8.998, 17.662], [2.643, 3.615, 17.474], [1.023, 5.685, 18.375], [6.19, 5.529, 20.612], [3.903, 2.382, 16.645], [7.886, 0.417, 18.774], [0.874, 3.508, 15.588], [2.543, 5.685, 20.607], [0.884, 2.039, 14.571], [2.93, 10.589, 20.361], [7.828, 2.088, 16.611], [7.977, 3.572, 17.584], [6.114, 7.19, 17.773], [0.76, 8.326, 18.728], [9.852, 8.709, 15.441], [4.608, 3.476, 15.6], [4.136, 1.976, 18.984], [2.006, 1.384, 13.181], [5.866, 2.595, 21.058], [4.242, 8.177, 22.273], [2.65, 1.601, 15.679], [9.03, 9.497, 16.971], [0.856, 4.13, 17.592], [4.363, 1.474, 20.632], [5.215, 1.131, 16.828], [4.633, 6.636, 18.659], [7.217, 10.088, 15.059], [10.603, 0.851, 15.467], [6.092, 6.69, 16.166], [1.014, 8.538, 15.655], [7.65, 6.776, 18.639]]}, "run_times": ["melt and quench of 2 cells with the learned potential PET-MAD, 64 runs (176 atoms): 2,245 to 7,920 s each on 4 vCPUs (AMD EPYC, Intel Xeon).", "r²SCAN relaxation, 128 runs (176 atoms): 134 to 1,519 s each on 16 vCPUs (AMD EPYC, Intel Xeon).", "HSE06 single point, 4 runs (176 atoms): 613 to 1,022 s each on 16 vCPUs (AMD EPYC, Intel Xeon)."]}